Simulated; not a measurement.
{"property": "adsorption energy", "adsorbate": "EtNH2", "adsorbate_name": "ethylamine", "adsorbate_formula": "C2H7N", "surface": "bare monoclinic HfO₂(-111)", "series": ["Adsorption of ammonia and the primary amines, RNH2, on bare monoclinic HfO₂(-111), changing the group R", "Adsorption of ethyl compounds, EtX, on bare monoclinic HfO₂(-111), changing the head group X", "Adsorption of EtNH2 on bare oxides, changing the oxide", "Adsorption of EtNH2 on monoclinic HfO₂(-111), changing how the surface is ended"], "definition": "The energy of the slab with one adsorbate, less those of the relaxed clean slab and the free adsorbate, so that a negative one means binding. It has no zero-point, thermal or spin–orbit term.", "method": "Plane-wave PAW DFT, with a dipole correction and Gaussian smearing of 0.01 eV, extrapolated to none. r²SCAN+rVV10 relaxed the slabs at a cutoff of 570 eV with the Γ point. rev-vdW-DF2, RPBE-D3, HSE06-D3 and ωB97M-V are self-consistent single points on those structures, at 510 eV (570 for ωB97M-V). D3 is the dftd3 library's, with zero damping for RPBE and Becke–Johnson damping for HSE06. The free adsorbate is in a box, at Γ, relaxed from a conformer that the learned potential OrbMol chose. The DFT code's cutoffs are the middle of a smooth edge, and its single points have its search for lower electronic states. The slab's runs have no spin, and that with the adsorbate was tested for a magnetic state.", "slab": "The slab was cut from the bulk crystal, with 3 trilayers, of which the lowest is held. Its back is bare and relaxed. Its cell has 72 O and 36 Hf, and one adsorbate on one side, which is 0.76 per nm².", "search": "The learned potential PET-MAD with D3 proposed poses from 80 starts and 48 further moves. DFT took a few steps in 10 trials, and went on to relax 4. The search was for the whole molecule, and didn't look for its reactions, whose products may lie much lower. Starts were put in contact, so a barrier may lie between the gas and a structure here.", "known_errors": "Against 25 measured energies of small molecules on bare MgO, TiO₂ and ZnO, r²SCAN+rVV10 passed our check. It missed them by 0.12 eV on average (20% of their mean), always binding too strongly, and changes between like cases by 0.08 eV (23%). The other methods' errors in the energies were 9% in rev-vdW-DF2, 17% in RPBE-D3, 24% in HSE06-D3 and 19% in ωB97M-V. In 76 adsorptions of molecules on silicon and, less often, its oxide and nitride, mostly weak ones, the mean differences from our values corrected to CCSD(T) were 8% (0.05 eV) for r²SCAN+rVV10, 10% for rev-vdW-DF2, 12% for ωB97M-V, 15% for RPBE-D3 and 17% for HSE06-D3. In 70 random cases, two searches that were at least as thorough as this one differed by over 0.05 eV in five (by up to 1.2 eV, or about 50%), and in a sixth only one of them found a minimum with the molecule whole. So a lower structure is missed in a few per cent or more. In 25 cases, 1.3 to 2 times the area moved the energy by 0.02 eV on average (1%), and 0.19 at most. In 27 cases on nine crystalline faces, a slab half as thick again moved it by 0.01 eV on average (1%) and 0.08 at most, but on rutile TiO₂(110) the thickness moved it by up to 0.3 eV (12%).", "adsorption_energy_eV": {"r²SCAN+rVV10": -1.69, "rev-vdW-DF2": -1.51, "RPBE-D3": -1.48, "HSE06-D3": -1.7, "ωB97M-V": -1.71}, "agreement": "The 5 functionals agree on the sign. They span 0.23 eV, or 14% of r²SCAN+rVV10's value.", "log10_of_the_desorption_rate_per_s": {"about": "Only an estimate, which takes the binding energy for the barrier. Its prefactor of 1e16 per second is assumed, and could be off by two or three powers of ten. Each 0.1 eV of error in the energy is about another, and r²SCAN+rVV10 mostly binds too strongly, so the true rate is probably higher, and may lie outside the range. A reaction may come first.", "150 °C": {"r²SCAN+rVV10": -4, "range_over_the_functionals": [-4, -2]}, "300 °C": {"r²SCAN+rVV10": 1, "range_over_the_functionals": [1, 3]}}, "in_r²SCAN+rVV10": {"geometry": {"about": "A bond here is a distance within 0.4 Å of the sum of two covalent radii, or 0.3 Å with H.", "binding": "Its N is bonded to 1 Hf of the surface. It donates 1 hydrogen bond.", "bonds_to_the_surface": {"adsorbate N (which had bonds to 1 C and 2 H) to surface Hf (which had bonds to 6 O)": {"ang": [2.34], "bond_index_ICOBI": [0.42]}}, "hydrogen_bonds_ang": [{"adsorbate N–H···O": 1.9}], "height_of_its_lowest_N_over_the_outermost_O_ang": 0.91, "its_most_changed_bonds_free_and_adsorbed_ang": {"N–H": [[1.013, 1.037], [1.014, 1.016]], "C–N": [[1.464, 1.479]]}, "angles_free_and_adsorbed_deg": {"at its bonded N": [[106.4, 109.8, 110.5], [107.3, 108.5, 109.2]]}, "largest_move_in_the_slab_but_for_H_ang": {"O": 0.3}, "shortest_distance_to_its_periodic_images_ang": 8.98}, "parts_of_the_energy_eV": {"straining_the_slab": 0.33, "straining_the_adsorbate": 0.04, "joining_the_two_in_those_shapes": -2.06}, "rVV10's_term_within_the_whole_eV": -0.32, "bader_charges_e": {"net_on_the_adsorbate's_atoms": 0.07, "at_its_closest_bonds_before_and_after": {"adsorbate N (which had bonds to 1 C and 2 H)": [-1.04, -1.17], "surface Hf (which had bonds to 6 O)": [2.69, 2.7]}}, "dipole_of_the_free_adsorbate_debye": 1.26, "shift_of_the_vacuum_level_on_adsorption_eV": -0.62, "other_relaxed_structures": [{"binding": "Its N is bonded to 1 Hf of the surface. It donates 1 hydrogen bond.", "closest_bonds": ["adsorbate N (which had bonds to 1 C and 2 H) to surface Hf (which had bonds to 6 O), 2.34 Å"], "energy_from_the_same_zero_eV": -1.66}], "structure": {"about": "In Å, from the slab's nearest atom, with z along the outward normal.", "cell_ang": [[11.87, 0.0, 0.0], [-4.945, 11.033, 0.0], [0.0, 0.0, 30.0]], "adsorbate": ["C 1.03 4.45 2.28", "C 0.44 3.13 1.85", "N 1.33 2.41 0.91", "H 1.14 5.14 1.45", "H 0.38 4.93 3.01", "H 2.00 4.30 2.76", "H 0.23 2.49 2.71", "H -0.52 3.27 1.34", "H 2.25 2.32 1.34", "H 0.96 1.46 0.76"], "nearest_atoms_of_the_slab": ["O 0.00 0.00 0.00", "Hf 1.64 2.97 -1.34", "O 3.63 2.55 -0.61", "O -0.36 2.42 -1.23", "O 0.63 7.26 0.00", "O 0.50 4.75 -1.08", "O -2.70 2.67 -0.44", "Hf -1.51 4.19 -1.21", "O 2.06 0.99 -1.93", "Hf -1.57 0.77 -0.96", "Hf 1.71 6.42 -1.44", "Hf 1.06 -0.92 -1.44", "O 3.57 6.34 -0.45", "O 2.91 -1.01 -0.44", "Hf 4.12 0.52 -1.18", "O -2.11 6.28 -0.55"]}}, "orbital_levels_from_the_vacuum_eV": {"about": "A thin slab's edges differ from a thick crystal's, and may be those of either face. An empty level within 1.2 eV of the vacuum is left out.", "r²SCAN+rVV10": {"clean_slab_over_the_whole_zone": {"highest_filled": -6.84, "lowest_empty": -2.36}, "free_adsorbate": {"highest_filled": -5.68}, "clean_slab_on_the_mesh": {"highest_filled": -6.86, "lowest_empty": -2.3}, "with_the_adsorbate_on_the_mesh": {"highest_filled": -6.24, "lowest_empty": -1.69, "shares_of_those_on_the_adsorbate": [0.0, 0.01]}}, "HSE06": {"clean_slab_over_the_whole_zone": {"highest_filled": -7.52, "lowest_empty": -1.91}, "free_adsorbate": {"highest_filled": -6.49}, "with_the_adsorbate_on_the_mesh": {"highest_filled": -6.92, "lowest_empty": -1.28, "shares_of_those_on_the_adsorbate": [0.0, 0.06]}}}, "runs_below": "They are those on the slab with its adsorbate, and any that ran out of memory. The references' had like inputs, and are left out with their warnings. The first steps were stopped after six on purpose, which the DFT code can call a failure.", "run_times": ["search for poses with the learned potential PET-MAD-S 1.6.0 and D3 (118 atoms): 1,831 s on 16 vCPUs (Intel Xeon).", "r²SCAN+rVV10 first steps from several poses in the DFT code, 3 runs (118 atoms): 277 to 1,400 s each on 8 vCPUs (AMD EPYC, Intel Xeon).", "r²SCAN+rVV10 relaxation, 4 runs (118 atoms): 138 to 766 s each on 8 vCPUs (AMD EPYC, Intel Xeon).", "run in the DFT code that needed more memory, 3 runs: 366 to 2,098 s each on 8 vCPUs (Intel Xeon).", "r²SCAN+rVV10 single point, 2 runs (118 atoms): 182 to 271 s each on 16 vCPUs (Intel Xeon).", "rev-vdW-DF2 and RPBE single points (118 atoms): 146 s on 8 vCPUs (Intel Xeon).", "HSE06 single point (118 atoms): 2,426 s on 8 vCPUs (Intel Xeon).", "ωB97M-V single point (118 atoms): 1,991 s on 16 vCPUs (AMD EPYC)."]}